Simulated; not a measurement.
{"formula": "Y2InN", "space_group": "R-3m", "property": "relaxed structure and formation energy", "method": {"name": "r²SCAN", "program": "dft", "known_error": "On compounds other than oxides and halides in our tests, it missed measured formation enthalpies by 0.06 eV per atom and volumes by 1.6% on average. Its competing phases and elements may have used one too. Put on one zero, their energies agreed within 0.13 meV per atom in nine of ten, but about one magnetic run in fifty ended in another state."}, "notes": ["A learned potential took the relaxation's first steps, and DFT finished it. No distortion of lower symmetry was looked for, except any that an order of spins or orbitals brings, so the crystal may be unstable against one.", "The hull is built from a list of measured and predicted phases of these elements, in the same method. Most of those were relaxed by a learned potential and then loosely by DFT, which in a few left the potential's cell as it was.", "In our tests the cohesive energies of 22 transition metals missed by 0.4 eV per atom on average, and a compound carries its elements' errors in proportion.", "The states at the Fermi level are averaged over about 0.1 eV.", "The formation energy is relative to hcp Y (ferromagnetic in r²SCAN, unlike the real metal; the moments lower that metal by about 40 meV per Y atom), tetragonal In and N₂ molecules.", "Our list of phases has no other structure of this formula, so none was compared."], "values": {"formation_energy_eV_per_atom": -1.201, "energy_above_hull_meV_per_atom": 97, "cohesive_energy_eV_per_atom": 5.06, "band_gap_eV": 0.0, "states_at_fermi_level_per_eV_per_atom": 0.51, "unenhanced_sommerfeld_coefficient_mJ_per_K2_per_mol_of_atoms": 1.21, "density_g_per_cm3": 6.02, "volume_Å3_per_atom": 21.14, "magnetic_order": "none", "dimensions_of_bonding": 3, "is_polar": false, "nearest_neighbours_Å": {"Y–N": 2.44, "Y–In": 3.29}, "neighbours": {"Y": "3 N at 2.44 Å, 3 In at 3.29 Å and 9 Y (3 at 3.36 and 6 at 3.53 Å)", "In": "6 Y at 3.29 Å and 6 In at 3.53 Å [cuboctahedron]", "N": "6 Y at 2.44 Å [NY₆ octahedron]"}, "lowest_mixture_of_other_formulas": [{"formula": "YN", "space_group": "Fm-3m", "share_of_atoms": 0.357, "formation_energy_eV_per_atom": -1.959, "structure_is_from": "the Materials Project"}, {"formula": "Y3InN", "space_group": "Pm-3m", "share_of_atoms": 0.357, "formation_energy_eV_per_atom": -1.178, "structure_is_by_analogy": true}, {"formula": "Y3In5", "space_group": "Pnma", "share_of_atoms": 0.286, "formation_energy_eV_per_atom": -0.621, "structure_is_from": "the Materials Project"}], "energy_above_that_mixture_meV_per_atom": 97}, "structure": {"cell": {"a": 3.534, "c": 23.455}, "sites": [["Y", "6c", 0, 0, 0.2235], ["In", "3a", 0, 0, 0], ["N", "3b", 0, 0, 0.5]], "relaxed_in": "r²SCAN", "before_relaxation": {"source": "a calculated one from the Alexandria database", "space_group": "R-3m", "cell": {"a": 3.544, "c": 23.66}, "sites": [["Y", "6c", 0, 0, 0.2232], ["In", "3a", 0, 0, 0], ["N", "3b", 0, 0, 0.5]]}}, "notes_on_the_results": {"notes": ["Through its 3 N, Y shares edges with 3 Y, and corners with 9 Y (Y–N–Y 93 to 180°). That count leaves out In.", "No lower state came from starting with parallel or opposed spins. The first, coarse run had moments, which died in the relaxation."]}, "run_times": {"relaxation_and_ground_state": ["The learned potential PET-MAD, first guess at the structure, which DFT may not use (4 atoms): 14 s on 4 vCPUs (AMD EPYC).", "r²SCAN single point, 10 runs: from 7 s (4 atoms, 400 k-points, light settings) to 21 s (8 atoms, 200 k-points, spin-polarised, light settings) on 4 vCPUs (AMD EPYC), summing to 1.9 min.", "r²SCAN relaxation, 2 runs (4 atoms, 512 k-points, spin-polarised, 5 steps): 17 to 18 s each on 4 vCPUs (AMD EPYC).", "r²SCAN relaxation (4 atoms, 2,700 k-points, 4 steps): 10 s on 16 vCPUs (AMD EPYC).", "r²SCAN single point with band energies (4 atoms, 578 k-points, bands at 267 k-points): 11 s on 4 vCPUs (AMD EPYC).", "Together these used 14 vCPU-minutes."]}}